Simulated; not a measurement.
{"formula": "YAu4Zn3", "space_group": "R-3m", "property": "optical response and colour of a metal", "method": {"name": "r²SCAN", "program": "dft", "known_error": "In our tests on 21 metals, its reflectance near 633 nm missed the measured one by 4 percentage points in the median, but by 19 to 28 in copper, TiN and AuAl₂, and in an earlier test by 38 in VN."}, "notes": ["The spectrum is that of independent particles, without local fields or spin–orbit coupling. The free electrons' damping isn't calculated, but taken as 0.1 eV. The transitions between bands are smeared by 0.1 eV, and their lifetimes, which would smooth peaks and dips, are left out.", "A reflectance is a flat surface's at normal incidence, and the colour is that of its mirror reflection in daylight. They and ε are means over polarisations. The film is free-standing and has that mean ε, and the sunlight is AM1.5G. The sphere is far smaller than the wavelength, and a value for a range is a mean over photon energy.", "r²SCAN puts the filled d bands of Au too high, so any transitions from them begin too low, in a true metal by some tenths of an eV.", "The lowest plasmon is taken as the first energy at which ε₁ rises through zero with an ε₂ under 2, or under 5 if that zero is sharp. The strongest peak of energy loss can lie far higher. Over 8 eV ε₁ often grazes zero, so the plasmon can be many eV wide, and another zero could have counted. Its energy hasn't been tested against measurement."], "structure": {"cell": {"a": 4.4, "c": 25.758}, "sites": [["Y", "3a", 0, 0, 0], ["Au", "6c", 0, 0, 0.1313], ["Au", "6c", 0, 0, 0.3965], ["Zn", "3b", 0, 0, 0.5], ["Zn", "6c", 0, 0, 0.2436]], "relaxed_in": "r²SCAN", "starting_structure": "a calculated one from the Alexandria database"}, "values": {"unscreened_plasma_energy_of_free_electrons_eV": 6.4, "least_unscreened_plasma_energy_over_polarisations_eV": 4.91, "polarisation_of_plasmon_and_onset": "across c", "lowest_plasmon_eV": 12.09, "interband_onset_eV": null, "reflectance_percent": {"450 nm": 62, "550 nm": 67, "633 nm": 77, "650 nm": 77}, "permittivity_at_633_nm": {"ε1": -17, "ε2": 14}, "interband_ε2": {"0.5 eV": 46, "0.75 eV": 48, "1 eV": 45, "1.25 eV": 40, "1.5 eV": 27, "2 eV": 13, "3 eV": 7.7, "5 eV": 6.1}, "plasmonic_quality_−ε1/ε2_at_633_nm": 1.2, "colour_CIELAB": {"L*": 86, "a*": 6, "b*": 6, "C*": 8}, "sunlight_absorbed_by_an_opaque_piece_percent": 26, "daylight_through_a_10_nm_film_percent": 30, "width_of_hyperbolic_range_eV": 0.0, "absorption_of_a_small_sphere_in_water_um2_per_um3": {"400 to 700 nm": 19, "700 to 1350 nm": 2.8}, "mean_interband_ε2_from_800_to_2500_nm": 41}, "ground_state": {"method": "r²SCAN", "program": "dft", "energy_above_hull_meV_per_atom": 45, "magnetic_order": "none"}, "notes_on_the_results": {"notes": ["The free electrons' plasma energy is 6.40 eV (7.0 across c and 4.9 along c). The plasmon is given for light polarised across c, where the crystal conducts best. That polarisation's ε₁ first rises through zero at 7.19 eV, but with an ε₂ of 2.7 that is too damped to count as a plasmon. With such a loss a zero counts only if its width is under a fifth of its energy, and this one's width is 3.39 eV. The lowest zero that is sharp, or has little loss, is the plasmon at 12.09 eV.", "Up to 8 eV, the mean ε₂ of the transitions between bands has a local peak of 6.6 at 4.8 eV. For light polarised across c, the ε₂ of the transitions between bands is already over 1 at 0.3 eV, the lowest energy that is looked at, so no onset is given. A clear window, in which it stays under 1 just above the plasmon, is looked for only where the plasmon lies under 5 eV.", "At 633 nm, depending on the polarisation, it reflects 79% across c and 73% along c, a contrast of 6 points.", "Between 0.5 and 5 eV, a small sphere of it in water absorbs with its most prominent peak at 4.00 eV, where its cross-section for each volume is 81 μm² per μm³ and ε is −3.2 + 5.0i for the polarisation that absorbs most. The sphere's plasmon needs ε₁ near −3.5 and a small ε₂.", "From 4.25 eV to 4.77 eV, ε₁ is negative for one polarisation and positive for another, and that is the widest of several such stretches. But to count as hyperbolic it has to be larger in size than ε₂ in both, and no such range is 0.05 eV wide. Within that stretch it comes nearest at 4.52 eV, where ε is −1.1 + 5.6i across c and 0.92 + 5.9i along c."]}, "run_times": {"this_property": ["r²SCAN single point with independent-particle optics (8 atoms, 400 k-points, 111 bands, k·p interpolation between the k-points): 63 s on 4 vCPUs (AMD EPYC)."]}}